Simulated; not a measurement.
{"formula": "Y3Mg3Au2Zn", "space_group": "P-62m", "property": "Bader charges", "method": {"name": "r²SCAN, with Bader's analysis of the density", "program": "our DFT code", "known_error": "In our tests on over 100 crystals, our DFT code's and VASP's mean charges of an element differed by 0.01 e in the median, and by about 0.3 e at most, in perchlorates, where our DFT code's match a calculation with all the electrons."}, "notes": ["A Bader charge is not an oxidation state: in a salt it's usually smaller, and in an alloy it also counts how the atoms share the space.", "Our own script averages the atoms' charges, and gives any maximum of the density on a bond between two like atoms of a non-metal or metalloid to those atoms.", "Electrons between the atoms, as in an electride, count as an atom's unless the density has a maximum there.", "The values leave out spin–orbit coupling."], "values": {"mean_charges_e": {"Y": 1.62, "Mg": 1.3, "Au": -2.87, "Zn": -3.04}, "mean_basin_volumes_Å3": {"Y": 17.5, "Mg": 8.7, "Au": 41.2, "Zn": 42.4}}, "structure": {"cell": {"a": 7.623, "c": 4.042}, "sites": [["Y", "3f", 0.4139, 0, 0], ["Mg", "3g", 0.7554, 0, 0.5], ["Au", "2d", "1/3", "2/3", 0.5], ["Zn", "1a", 0, 0, 0]], "relaxed_in": "r²SCAN", "starting_structure": "a calculated one from the Open Quantum Materials Database"}, "ground_state": {"method": "r²SCAN", "program": "our DFT code", "energy_above_hull_meV_per_atom": 0, "magnetic_order": "none"}, "run_times": {"this_property": ["Our DFT code, r²SCAN single point with Bader charges (9 atoms, 588 k-points): 36 s on 4 vCPUs (AMD EPYC)."]}}